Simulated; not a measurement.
{"formula": "Ag7In2Sn2", "space_group": "C2/m", "property": "plasma frequency and Fermi velocity", "method": {"name": "r²SCAN", "program": "The DFT code and BoltzTraP2 26.3.1", "known_error": "In our tests on 28 metals, its plasma frequencies missed the measured ones by 13% in the median and were mostly too high, most of all in the magnets Fe and FeSn, at 1.7 and 2.6 times the measured."}, "notes": ["BoltzTraP2 interpolated the bands from 15548 irreducible k-points. The sums over the Fermi surface are at 300 K, without spin–orbit coupling. The plasma frequency is Drude's, unscreened. All electrons are taken to have one mean free path λ, which isn't calculated. Correlations that make electrons heavier are left out.", "The remaining notes are on the crystal's structure and ground state.", "r²SCAN puts grey tin, the reference for Sn, about 0.1 eV per atom too far below white tin, the metal (against the real difference in Mehl et al., arXiv:2010.07168). So a metal's formation energy can be about 0.1 eV too high for each Sn atom, as our fit to measured intermetallics also finds, with a wide scatter. That changes its energy above the hull only where elemental Sn is a competing phase."], "values": {"plasma_frequency_eV": 5.76, "rms_fermi_velocity_1e5_m_per_s": 9.01, "resistivity_times_mean_free_path_1e-16_ohm_m2": 14.1, "lowest_plasma_frequency_eV": 5.34, "highest_plasma_frequency_eV": 6.39, "resistivity_times_mean_free_path_along_best_axis_1e-16_ohm_m2": 11.9, "resistivity_times_mean_free_path_along_worst_axis_1e-16_ohm_m2": 16.1}, "structure": {"cell": {"a": 9.073, "b": 7.654, "c": 7.383, "beta": 115.41}, "sites": [["Ag", "2a", 0, 0, 0], ["Ag", "4i", 0.2207, 0, 0.4326], ["Ag", "8j", 0.1447, 0.3122, 0.1973], ["In", "4i", 0.3411, 0, 0.1291], ["Sn", "4h", 0, 0.2341, 0.5]], "relaxed_in": "r²SCAN", "starting_structure": "a calculated one from the Alexandria database"}, "ground_state": {"method": "r²SCAN", "program": "dft", "energy_above_hull_meV_per_atom": 123, "magnetic_order": "none"}, "notes_on_the_results": {"notes": ["The plasma frequency is 6.39 eV at 3° from [10−1], 5.48 along b and 5.34 at 9° from [101], with a root mean square of 5.76. On their own k-mesh, these sums have 0.33 states per eV and atom at the Fermi level.", "The resistivity times λ is 11.9 × 10⁻¹⁶ Ω m² at 11° from [10−1], 15.2 along b and 16.1 at 2° from [101], with a harmonic mean of 14.1."]}, "run_times": {"this_property": ["r²SCAN single point with band energies, 31 runs (11 atoms, 200 k-points): from 7 s (bands at 97 k-points) to 98 s (bands at 1,036 k-points) on 16 vCPUs, summing to 22 min.", "BoltzTraP2, band interpolation and Boltzmann transport, 4 runs (11 atoms, 5 bands): from 7 s (97 irreducible k-points) to 27 s (1,904 irreducible k-points) on 4 vCPUs (AMD EPYC), summing to 57 s.", "BoltzTraP2, band interpolation and Boltzmann transport, 2 runs (11 atoms, 5 bands): 78 s (5,553 irreducible k-points) and 12 min (15,548 irreducible k-points) on 32 vCPUs (AMD EPYC).", "Together these used 13 vCPU-hours."]}}